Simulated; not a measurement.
{"formula": "La3MgAlS7", "space_group": "P6_3", "property": "point defect", "of": {"defect": "Zr on La's site"}, "method": {"name": "HSE06 supercell at one k-point, with the atoms held where r²SCAN left them after a search in PBEsol, and corrected for its size", "program": "VASP 6.6.1, with our DFT code for the band gap and the permittivities, and pydefect 0.10.1 for the correction"}, "notes": ["Charges from +1 to −1 were calculated, in a supercell of 48 atoms whose images lie 10.3 Å apart. There, at one mean-value k-point, away from Γ, VASP relaxed eleven defect structures with PBEsol, and then, with r²SCAN, the best at each charge that the defect held. A relaxation stops, often at its first step in the second functional, once it is predicted to gain under 4 meV more in the first or 8 meV in the second, and that gain is counted. One that runs out of steps may have up to 50 meV left. The size correction (after Kumagai and Oba) uses a static permittivity of 15.4 to 20.0 by axis.", "Where Zr has a partly filled d or f shell, its levels are less sure, since its structures and spins come from semilocal functionals, and a hybrid too can misplace such a shell. Much of the conduction-band bottom lies on La, whose 4f levels r²SCAN misplaces, so the defect's levels are less sure than usual.", "Each charge's spin was chosen at a k-point that splits degenerate levels, and in PBEsol unless another came close there, so a higher one may be the true one. Only the nearest neighbours are listed, so longer bonds may be left out.", "The remaining notes are on the crystal's structure and ground state.", "The gap in r²SCAN is typically 20 to 30% too narrow, by our tests."], "caution": "Some of these results are doubtful; see the notes after them.", "structure": {"cell": {"a": 10.251, "c": 6.116}, "sites": [["La", "6c", 0.1396, 0.376, 0], ["Mg", "2a", 0, 0, 0.2909], ["Al", "2b", "1/3", "2/3", 0.4201], ["S", "2b", "1/3", "2/3", 0.7834], ["S", "6c", 0.0886, 0.234, 0.5473], ["S", "6c", 0.1031, 0.5833, 0.2743]], "relaxed_in": "r²SCAN", "starting_structure": "a calculated one from the Materials Project"}, "values": {"host_band_gap_eV": 3.37, "stable_charges": [1, 0, -1], "transition_levels": [{"charges": "+1/0", "above_valence_band_eV": 2.21, "below_conduction_band_eV": 1.16}, {"charges": "0/-1", "above_valence_band_eV": 3.09, "below_conduction_band_eV": 0.28}]}, "ground_state": {"method": "r²SCAN", "program": "our DFT code", "energy_above_hull_meV_per_atom": 0, "magnetic_order": "none"}, "notes_on_the_results": {"notes": ["VASP then ran HSE06 on three of the defect's structures and on the perfect cell, with the atoms held. Those are the states that were stable in r²SCAN or might become so, with any other spin that lay lowest in PBEsol but that neither of the two could hold, and the hybrid hasn't tested any other charge. The valence-band top is the perfect cell's highest level, moved by r²SCAN's step from its k-point to the true top, and the gap of 3.4 eV is HSE06's by our DFT code.", "As the Fermi level rises through the gap, the defect's charge goes from +1 to 0, then −1. (+1/0) lies 2.21 eV above the valence-band top and 1.16 eV below the conduction-band bottom. (0/−1) lies 3.09 eV above the valence-band top and 0.28 eV below the conduction-band bottom.", "Counting from the valence-band top, the study from r²SCAN's energies, in the same gap, has (+1/0) at 2.26 eV; (0/−1) at 3.00 eV.", "At a charge of +1, it has 7 S at 2.66 to 2.85 Å, where La had 7 S at 2.87 to 3.05 Å. At a charge of 0, with one unpaired electron and 91% of the atoms' spin on one Zr, it has 7 S at 2.76 to 2.88 Å, where La had 7 S at 2.87 to 3.05 Å. At a charge of −1, with two unpaired electrons and 87% of the atoms' spin on one Zr, it has 7 S at 2.78 to 3.00 Å, where La had 7 S at 2.87 to 3.05 Å.", "HSE06 often makes so wide a gap too narrow, by a few tenths of an eV or, in the widest, by over 2 eV, so levels may lie further from one edge or both than is given, and one just inside the true gap may be missed."], "on_the_method": {"known_error": "Twenty donors' levels were 0.13 eV from measured ones on average, but the eight deeper than 0.1 eV were 0.3 off and the worst 1.2."}}, "run_times": {"this_property": ["Our DFT code, r²SCAN single point (24 atoms, 36 k-points): 25 s on 4 vCPUs (Intel Xeon).", "Our DFT code, HSE06 single point with band energies (24 atoms, 36 k-points, bands at 1 k-point): 2.5 min on 32 vCPUs (Intel Xeon).", "Our DFT code, r²SCAN single point with band energies (24 atoms, 45 k-points, bands at 4 k-points): 27 s on 4 vCPUs (Intel Xeon).", "Our DFT code, r²SCAN DFPT Γ-point phonons, permittivity and Born charges with their ground state (24 atoms, 36 k-points, further k-points of its own for the field's response): 2.2 min on 16 vCPUs (AMD EPYC).", "pydefect, finite-size charge corrections, 13 runs: 2 to 3 s each on 4 vCPUs (AMD EPYC), summing to 29 s.", "Its runs, timed or not, include those on the perfect crystal, and the semilocal search for the defect's structures."]}}